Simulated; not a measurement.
{"formula": "SrMo6Se8", "space_group": "R-3", "property": "Bader charges", "method": {"name": "r²SCAN, with Bader's analysis of the density", "program": "our DFT code", "known_error": "In our tests on over 100 crystals, our DFT code's and VASP's mean charges of an element differed by 0.01 e in the median, and by about 0.3 e at most, in perchlorates, where our DFT code's match a calculation with all the electrons."}, "notes": ["Sites are numbered by element in the order of the structure's list, and are given only where an element's atoms differ by 0.05 e or more.", "A Bader charge is not an oxidation state: in a salt it's usually smaller, and in an alloy it also counts how the atoms share the space.", "Our own script averages the atoms' charges, and gives any maximum of the density on a bond between two like atoms of a non-metal or metalloid to those atoms.", "Electrons between the atoms, as in an electride, count as an atom's unless the density has a maximum there."], "values": {"mean_charges_e": {"Sr": 1.56, "Mo": 0.85, "Se": -0.83}, "charges_of_unlike_sites_e": {"Se1": -0.76, "Se2": -0.86}, "mean_basin_volumes_Å3": {"Sr": 19.4, "Mo": 14.3, "Se": 27.7}}, "structure": {"cell": {"a": 9.653, "c": 12.143}, "sites": [["Sr", "3a", 0, 0, 0], ["Mo", "18f", 0.0132, 0.165, 0.4091], ["Se", "6c", 0, 0, 0.2451], ["Se", "18f", 0.0057, 0.3716, 0.2504]], "relaxed_in": "r²SCAN", "starting_structure": "a calculated one from the Alexandria database"}, "ground_state": {"method": "r²SCAN", "program": "our DFT code", "energy_above_hull_meV_per_atom": 0, "magnetic_order": "none"}, "notes_on_the_results": {"notes": ["The remaining notes are on the crystal's structure and ground state.", "The ground state's Fermi level lies about 0.2 eV below a gap of about 1.3 eV, with 2 holes between them for every 15 atoms."]}, "run_times": {"this_property": ["Our DFT code, r²SCAN single point with Bader charges (15 atoms, 250 k-points): 17 s on 16 vCPUs (AMD EPYC)."]}}